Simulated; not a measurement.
{"material": "A free film of wurtzite (P6₃mc) GaN with (0001) faces, 4 layers of cations thick, in a 2×2 cell, at its crystal's own lattice, with 1 × (N³⁻ added on the polarisation's positive face and N³⁻ taken off on its negative one) in the cell", "series": ["A free film of a compound in the phase wurtzite (P6₃mc) with (0001) faces, 4 layers of cations thick, in a 2×2 cell, at its crystal's own lattice, with 1 × (N³⁻ added on the polarisation's positive face and N³⁻ taken off on its negative one) in the cell. What changes is the compound.", "A free film of wurtzite (P6₃mc) GaN with (0001) faces, in a 2×2 cell, at its crystal's own lattice, with 1 × (N³⁻ added on the polarisation's positive face and N³⁻ taken off on its negative one) in the cell. What changes is the thickness.", "A free film of wurtzite (P6₃mc) GaN with (0001) faces, 4 layers of cations thick, in a 2×2 cell, at its crystal's own lattice. What changes is what cancels the polarisation's bound charge."], "method": "Plane-wave PAW DFT in VASP 6.6.1, with static nuclei and a 600 eV cutoff, on a neutral periodic film of Ga16N16 with 14 Å of vacuum and a dipole correction. It was cut from the crystal's r²SCAN+rVV10 structure (indexed on a cell of 3.185, 3.185 and 5.188 Å at 90.0°, 90.0° and 120.0°), with a face of 6.369 × 6.369 Å at 60.0°. Energies are on a 3×3 k-mesh. There is no vibrational energy, substrate or electrode. The learned potential PET-MAD, with an electrostatic term of ours, relaxed 738 arrangements of a face on 1 cut of the crystal, with the inside held, and then 20 whole films. With its steps, r²SCAN+rVV10 relaxed 2 structures, and this is the lowest that keeps the phase. The others ended +0.10 eV from it. No larger cell was searched, and no other phase unless the film fell into it. Its cations were cut only as they can be in the face's smallest cell. Every atom was free, with no symmetry. The other functionals' values are single points on that structure and on its crystal's. By our own marks, a film keeps its phase if at most a twentieth of its middle layers' bonds break, as few are new, and as vectors they lie within 0.28 Å of the crystal's on average. A bond that moves by over 1.2 Å counts as broken.", "known_errors": ["We have no measured energy for this sort of ending.", "The crystals' ionisation energies in HSE06, one-shot or self-consistent, against 9 from photoemission on oxides and GaN: 7% off on average (our mark is 10%), and 3 are too large in size; the changes between them are 71% off (mark 50%), and 24 of 27 go the right way. This missed our marks.", "A search with twice the effort, from another seed, found a lower form, by over 0.02 J/m², in 3 of 34 films with an ending or moved ions that keep their phase. The largest gain was 0.09 J/m², or 8% of their mean surface energy.", "The records give the forms so found, but a film with no such start may have missed as much.", "In PBEsol, Quantum ESPRESSO's energies for each area differ from VASP's by 1.1% on average, in 82 of our bare films.", "On average over the 22 of our bare GaN films that had both, one-shot HSE06 differs from self-consistent HSE06 by 0.2% in the energy for each area, +0.15 eV (+2.4%) in the ionisation energy and -0.00 eV (-0.1%) in the gap."], "doubts": ["Some of these results are doubtful; see the notes after them."], "thickness_at_the_crystal's_density_nm": 1.04, "r²SCAN+rVV10_phase": "Of the 48 bonds that its middle has as cut, it has broken 0, and it has made 0 new. As vectors they lie 0.15 Å from the crystal's. The coordination there is 4.0. So it keeps its phase.", "energies": {"about": "The film's energy over that of its crystal, for the area of its two faces, so it's their mean.", "surface_energy_J_per_m2": {"r²SCAN+rVV10": 3.018, "r²SCAN": 2.789, "PBEsol": 2.633, "LDA": 2.827, "spread_as_percent_of_the_main_value": 13}, "the_compound's_usual_phase": "wurtzite (P6₃mc)", "the_film's_energy_over_that_phase's_crystal_meV_per_cation": {"r²SCAN+rVV10": 827.4, "r²SCAN": 764.5, "PBEsol": 721.6, "LDA": 774.9}, "energy_of_the_change_from_the_bare_film_eV": {"for": "each pair of charges", "r²SCAN+rVV10": 1.489, "r²SCAN": 1.395, "PBEsol": 1.505, "LDA": 2.022, "methods_agree_on_the_sign": "yes"}}, "r²SCAN+rVV10_stress": {"about": "The film's stress beyond its crystal's, as the mean of its two faces. It's positive where a face would shrink, and x is along the cell's first axis.", "surface_stress_N_per_m": {"xx": -0.4, "yy": -0.4, "xy": 0.0}}, "r²SCAN+rVV10_polarisation": {"the_crystal's_bound_charge_by_formal_charges": "2.96 e on each face of the cell (135 μC/cm²), positive on the top", "opposite_charge_of_the_moved_ions_e": 3, "cations'_mean_shift_against_the_anions_along_x_y_and_the_normal_A": {"in_the_crystal": [0.0, 0.0, 0.64], "in_the_film's_middle": [0.0, 0.0, 0.615]}, "about_that_shift": "The film's is only rough, and can be about 0.1 Å off. It's taken from the anions that are bonded to its middle cations, so it weighs them unevenly and takes in the next layers too."}, "levels_eV": {"the_top's_vacuum_over_the_bottom's": {"r²SCAN+rVV10": -0.74, "r²SCAN": -0.76, "PBEsol": -0.73, "LDA": -0.76}, "a_triplet's_energy_over_this_state_in_r²SCAN+rVV10": "about 0.8. "}, "r²SCAN+rVV10_structure": {"about": "Coordinations are Hoppe's effective ones, with their weighted bond lengths. An anion's charge is Bader's, with its hydrogens'. A face's anions are those down to 1.2 Å under its outer layer of cations.", "space_group_within_0.05_A": "Cm", "its_cut_leaves_two_like_faces": false, "the_crystal": {"coordination": 4.0, "bond_A": 1.949, "bader_charge_e": 1.62, "anions": ["8 N on 4 cations at 1.95 Å, -1.62 e"]}, "layers_of_cations_from_the_top": {"coordination": [3.7, 3.9, 4.0, 3.1], "bond_A": [1.965, 1.952, 1.945, 1.884], "bader_charge_e": [1.55, 1.61, 1.62, 1.48]}, "spacings_between_them_A": [2.607, 2.594, 2.589], "their_changes_from_the_crystal's_percent": [0.5, 0.0, -0.2], "each_face's_anions_and_any_foreign_ones_inside": {"top": ["1 N on 3 cations at 1.99 Å, -1.36 e", "4 N on 4 cations at 1.97 Å, -1.58 e"], "bottom": ["3 N on 3 cations at 1.86 Å, -1.49 e"]}, "cell_A": [[6.369, 0.0, 0.0], [3.185, 5.516, 0.0], [0.0, 0.0, 23.6]], "fractional_positions": {"N": "0.4911 0.5045 0.7040; 0.1586 0.1708 0.6395; 0.6607 0.6726 0.6193; 0.6607 0.1669 0.6193; 0.1560 0.6721 0.6188; 0.8330 0.3336 0.5142; 0.3225 0.8452 0.5138; 0.3225 0.3325 0.5138; 0.8245 0.8378 0.5113; 0.1627 0.6687 0.4055; 0.6609 0.6657 0.4039; 0.6610 0.1734 0.4039; 0.1563 0.1719 0.4023; 0.8333 0.8333 0.2979; 0.3249 0.3425 0.2960; 0.3249 0.8325 0.2960", "Ga": "0.7907 0.3547 0.6568; 0.3424 0.3546 0.6566; 0.3424 0.8033 0.6566; 0.8262 0.8370 0.6307; 0.1594 0.1704 0.5482; 0.6575 0.1731 0.5371; 0.6575 0.6696 0.5371; 0.1616 0.6693 0.5364; 0.8304 0.3348 0.4308; 0.3228 0.8387 0.4300; 0.3228 0.3385 0.4300; 0.8310 0.8345 0.4284; 0.6391 0.7106 0.3209; 0.6391 0.1503 0.3209; 0.2029 0.1485 0.3196; 0.1619 0.6690 0.3188"}}, "notes_on_the_results": {"doubts": ["The gap of the film is closed in r²SCAN+rVV10, so electrons may have moved between its faces or into empty states. Its k-mesh is then too coarse, so its energies and the vacuum's step are unsure, and no band edge is given.", "Its polar shift is only rough, and can be off by up to 40% of the crystal's. It's taken from its middle cations' bonded anions alone, as the film is too thin or too rearranged for their whole cages.", "The bare film leaves this phase, so the energy of the change from it includes that, and is only rough. "]}, "run_times": ["a crystal's r²SCAN+rVV10 relaxation in VASP, with steps from PET-MAD, 4 runs (2 to 4 atoms): 209 to 715 s each on 8 vCPUs (AMD EPYC).", "a search of the faces with the learned potential PET-MAD, 5 runs (8 to 32 atoms): 57 to 236 s each on 16 vCPUs (AMD EPYC, Intel Xeon).", "a film's r²SCAN+rVV10 relaxation in VASP, with steps from PET-MAD, 2 runs (32 atoms): 1,200 to 1,364 s each on 16 vCPUs (AMD EPYC, Intel Xeon).", "relaxations with the learned potential PET-MAD, 2 runs (8 to 32 atoms): 30 to 32 s each on 8 vCPUs (AMD EPYC, Intel Xeon).", "a film's single points in VASP, in r²SCAN+rVV10, r²SCAN, PBEsol and the LDA, with Bader's charges by critic2 (32 atoms): 1,851 s on 16 vCPUs (AMD EPYC).", "a film's r²SCAN+rVV10 single point in VASP, as a triplet (32 atoms): 1,345 s on 16 vCPUs (AMD EPYC).", "a crystal's single points in VASP, in r²SCAN+rVV10, r²SCAN, PBEsol and the LDA, with Bader's charges by critic2 (16 atoms): 402 s on 16 vCPUs (AMD EPYC).", "a crystal's single points in VASP, in r²SCAN+rVV10, r²SCAN, PBEsol and the LDA, with Bader's charges by critic2, 2 runs (4 atoms): 160 to 286 s each on 8 vCPUs (AMD EPYC).", "a film's r²SCAN+rVV10 relaxation in VASP, with steps from PET-MAD, 4 runs (8 atoms): 278 to 1,892 s each on 8 vCPUs (Intel Xeon).", "a film's single points in VASP, in r²SCAN+rVV10, r²SCAN, PBEsol and the LDA, with Bader's charges by critic2 (8 atoms): 190 s on 8 vCPUs (Intel Xeon).", "a film's one-shot HSE06 single point in VASP, after one in r²SCAN+rVV10 (8 atoms): 276 s on 8 vCPUs (Intel Xeon).", "a film's HSE06 single point in VASP, after one in r²SCAN+rVV10 (8 atoms): 1,167 s on 16 vCPUs (AMD EPYC).", "a crystal's one-shot HSE06 single point in VASP, after one in r²SCAN+rVV10, 2 runs (4 atoms): 238 to 320 s each on 8 vCPUs (AMD EPYC).", "a crystal's HSE06 single point in VASP, after one in r²SCAN+rVV10 (4 atoms): 1,598 s on 32 vCPUs (AMD EPYC).", "a crystal's r²SCAN+rVV10 relaxation in VASP, with steps from PET-MAD (8 atoms): 533 s on 16 vCPUs (AMD EPYC).", "a crystal's one-shot HSE06 single point in VASP, after one in r²SCAN+rVV10 (16 atoms): 633 s on 16 vCPUs (AMD EPYC)."]}